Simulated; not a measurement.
{"material": "VPd₂ on AlGaAs₂(110)", "family": "metallic compounds on III–V and II–VI semiconductors", "design": {"semiconductor": "AlGaAs2", "face": "(110)", "contact": "VPd2"}, "name": "VPd₂ on AlGaAs₂(110)", "semiconductor": "AlGaAs2", "semiconductor_face": "(110)", "contact": "VPd2", "contact_structure": "relaxed from COD 1523676", "contact_space_group": "Immm", "spin": "none, so any magnetic order is left out", "terminating_element": null, "segregated_element": null, "method": "Periodic cells of alternating semiconductor and contact, each with two interfaces and its own orientation of the contact, which takes the strain. The learned potential PET-MAD chose each cell's endings and arrangement. Our DFT code then relaxed all but the semiconductor's middle in r²SCAN (PAW, 480 eV). A barrier joins r²SCAN's Fermi level to the bulk's HSE06 band edges through the electrostatic potential in that middle, with spin–orbit coupling in the valence edge. It and the interface energy are means of the cell's two interfaces. The interface energy is against the bulk semiconductor and the strained contact, whose strain energy is the learned potential's, at the chemical potentials given, which are in the middle of any range that is left free, and against the pure element for any added atoms. That with no reservoir has each cell at the potentials that favour it least, of those that the two crystals allow with the difference between the two mixed elements held as given. A relaxation has settled once its forces are under 0.12 eV/Å and the next step promises under 0.03 eV, or once they are under 0.35 eV/Å and two steps have gained under 0.03 eV.", "check_against_measurements": {"summary": "This method failed its comparison with measurements on such contacts. Against 47 published barriers of cleanly laid contacts on III–V crystals, nearly all pure metals and two on an antimony-covered face, it was 0.30 eV off (root mean square), and 0.19 eV too low on average. The difference between two contacts on one crystal was 0.22 eV off, which is worse than the 0.17 eV of predicting none, though the difference between two semiconductors under one metal did beat that. These compounds, the ordered alloys and interface energies are unchecked. So these values are this method's, and aren't known to be a real contact's.", "properties": {}}, "notes": ["arsenic's chemical potential is against its layers as r²SCAN relaxed them, which lie much further apart than in grey arsenic", "every interface is clean and at 0 K; the search lets the outer 3 to 4 Å of each crystal mix, which for a reactive metal can take up most or all of the contact, as that may be only 11 Å thick", "the search is short and can miss the lowest arrangement, and the barriers have no image lowering or band bending", "the k-mesh is shifted to leave out the zone's centre, so states at a band's very edge aren't sampled; a negative barrier means that the Fermi level lies in the band, and its size is rough", "VASP supplied the band edges' small steps from the k-mesh to the true extrema, and the spin–orbit shift", "the two mixed elements' chemical potentials differ as the energies of formation of AlAs and GaAs do, or as nearly as the contact allows", "AlGaAs₂ is an ordered crystal, which stands for the alloy with equal parts", "a parent compound's calculated gap is 0.2 to 0.4 eV too narrow, so this crystal's is probably narrower than the real alloy's"], "caution": "Some of these results are doubtful; see the notes after them.", "electron_barrier_eV": 0.93, "hole_barrier_eV": 0.81, "hse06_band_gap_eV": 1.74, "interface_energy_J_per_m2": 0.46, "interface_energy_with_no_reservoir_J_per_m2": 0.88, "values_are": "means over the cells", "cells_without_a_result": 0, "barrier_standard_error_eV": 0.07, "barrier_standard_error_is": "from the 0.14 eV by which such a contact's cells usually scatter", "chemical_potentials_against_the_elements_eV": {"Al": -0.79, "Ga": -0.45, "As": -0.45, "V": -0.42, "Pd": -0.21}, "cells": [{"contact_face": "(001)", "contact_strains_percent": [0.3, -1.7], "area_angstrom2": 91.0, "formula": "Al29As54Ga27Pd73V27", "electron_barrier_eV": 1.07, "hole_barrier_eV": 0.67, "interface_energy_J_per_m2": 0.35, "rough_electron_barriers_at_the_semiconductors_upper_and_lower_faces_from_the_field_in_its_middle_eV": [1.15, 0.98], "k_mesh": [4, 2, 1], "largest_force_eV_per_angstrom": 0.071, "relaxation_settled": true, "thickest_mixed_layer_angstrom": 4.4, "contact_atoms": 100, "contact_atoms_over_3.6_angstrom_from_the_semiconductors": 50, "structure_from_the_learned_potential": {"lattice_angstrom": [[8.029, 0.0, 0.0], [0.0, 11.333, 0.0], [2.631, -1.312, 42.272]], "species": ["V", "V", "V", "V", "V", "V", "V", "V", "V", "Pd", "Pd", "Pd", "Pd", "Pd", "Pd", "Pd", "Pd", "Pd", "As", "Pd", "Pd", "Al", "Al", "Al", "Pd", "Pd", "Pd", "As", "As", "Pd", "Pd", "Pd", "Pd", "Pd", "As", "As", "As", "As", "Ga", "Ga", "Ga", "Ga", "Al", "Al", "Al", "Al", "As", "As", "As", "As", "Ga", "As", "Ga", "As", "Ga", "As", "Ga", "As", "Al", "Al", "Al", "Al", "As", "As", "As", "As", "Ga", "As", "Ga", "As", "Ga", "As", "Ga", "As", "Al", "Al", "Al", "Al", "As", "As", "As", "As", "Ga", "As", "Ga", "As", "Ga", "As", "Ga", "As", "Al", "Al", "Al", "Al", "As", "As", "As", "As", "Ga", "As", "Ga", "As", "Ga", "As", "Ga", "As", "As", "As", "As", "As", "Al", "Al", "Al", "Al", "Ga", "Ga", "As", "Ga", "Ga", "As", "As", "As", "As", "As", "As", "Al", "As", "Al", "Pd", "Al", "Al", "Pd", "Pd", "Pd", "Pd", "Ga", "Al", "As", "Pd", "Al", "Pd", "Ga", "Pd", "Pd", "Pd", "Ga", "As", "Pd", "Pd", "Pd", "Pd", "Pd", "Pd", "Pd", "Pd", "As", "V", "V", "V", "V", "V", "V", "V", "V", "V", "Pd", "Pd", "Pd", "Pd", "Pd", "Pd", "Pd", "Pd", "Pd", "Pd", "Pd", "Pd", "Pd", "Pd", "Pd", "Pd", "Pd", "Pd", "V", "V", "V", "V", "V", "V", "V", "V", "V", "Pd", "Pd", "Pd", "Pd", "Pd", "Pd", "Pd", "Pd", "Pd", "Pd", "Pd", "Pd", "Pd", "Pd", "Pd", "Pd", "Pd", "Pd"], "cartesian_positions_angstrom": [[0.594, 2.394, -16.196], [1.467, 11.211, -16.16], [2.381, 8.683, -16.142], [7.744, 5.025, -16.114], [4.151, 3.68, -16.043], [3.255, 6.157, -16.121], [5.945, 9.981, -15.999], [5.052, 1.138, -15.97], [6.828, 7.499, -15.904], [2.653, 1.734, -14.766], [3.586, 10.539, -14.738], [7.407, 0.573, -14.707], [5.553, 5.602, -14.662], [4.404, 8.009, -14.598], [0.257, 9.365, -14.663], [1.109, 6.844, -14.6], [6.71, 3.165, -14.526], [1.772, 4.262, -14.515], [4.302, 3.517, -13.596], [5.912, 9.947, -13.368], [4.95, 1.185, -13.323], [7.742, 5.148, -13.134], [0.623, 2.299, -13.161], [3.284, 6.236, -13.258], [6.846, 7.433, -12.983], [1.632, 11.258, -12.97], [2.282, 8.458, -12.56], [3.824, 10.34, -12.198], [8.051, 9.544, -12.151], [2.726, 2.514, -12.017], [1.849, 5.033, -11.628], [7.197, 0.636, -11.967], [5.128, 5.138, -11.954], [7.465, 3.476, -11.321], [5.965, 1.631, -10.087], [6.045, 7.137, -10.404], [2.011, 7.279, -10.286], [2.016, 1.531, -9.911], [4.0, 11.47, -9.901], [7.987, 5.7, -10.057], [3.922, 5.801, -9.908], [-0.007, 11.558, -9.683], [5.99, 8.38, -8.161], [6.073, 2.898, -7.991], [2.006, 8.459, -8.081], [2.038, 2.923, -7.942], [4.032, 9.863, -8.056], [7.996, 9.827, -8.019], [8.062, 4.306, -8.023], [4.05, 4.286, -8.007], [8.029, 0.0, -6.022], [6.022, 7.089, -6.022], [8.029, 5.667, -6.022], [6.022, 1.422, -6.022], [4.015, 0.0, -6.022], [2.007, 7.089, -6.022], [4.015, 5.667, -6.022], [2.007, 1.422, -6.022], [6.022, 8.5, -4.015], [6.022, 2.833, -4.015], [2.007, 8.5, -4.015], [2.007, 2.833, -4.015], [8.029, 9.911, -4.015], [8.029, 4.245, -4.015], [4.015, 9.911, -4.015], [4.015, 4.245, -4.015], [8.029, 0.0, -2.007], [6.022, 7.089, -2.007], [8.029, 5.667, -2.007], [6.022, 1.422, -2.007], [4.015, 0.0, -2.007], [2.007, 7.089, -2.007], [4.015, 5.667, -2.007], [2.007, 1.422, -2.007], [6.022, 8.5, 0.0], [6.022, 2.833, 0.0], [2.007, 8.5, 0.0], [2.007, 2.833, 0.0], [8.029, 9.911, 0.0], [8.029, 4.245, 0.0], [4.015, 9.911, 0.0], [4.015, 4.245, 0.0], [8.029, 0.0, 2.007], [6.022, 7.089, 2.007], [8.029, 5.667, 2.007], [6.022, 1.422, 2.007], [4.015, 0.0, 2.007], [2.007, 7.089, 2.007], [4.015, 5.667, 2.007], [2.007, 1.422, 2.007], [6.022, 8.5, 4.015], [6.022, 2.833, 4.015], [2.007, 8.5, 4.015], [2.007, 2.833, 4.015], [8.029, 9.911, 4.015], [8.029, 4.245, 4.015], [4.015, 9.911, 4.015], [4.015, 4.245, 4.015], [8.029, 0.0, 6.022], [6.022, 7.089, 6.022], [8.029, 5.667, 6.022], [6.022, 1.422, 6.022], [4.015, 0.0, 6.022], [2.007, 7.089, 6.022], [4.015, 5.667, 6.022], [2.007, 1.422, 6.022], [0.004, 9.824, 7.992], [4.006, 9.816, 8.0], [0.011, 4.29, 8.017], [3.996, 4.306, 8.046], [6.024, 2.924, 7.963], [2.015, 2.859, 8.02], [6.014, 8.439, 8.092], [1.993, 8.412, 8.116], [8.078, 11.332, 9.882], [4.101, 11.336, 9.879], [6.075, 1.387, 9.819], [3.946, 5.759, 10.058], [-0.02, 5.736, 10.019], [2.092, 1.342, 9.939], [5.982, 7.142, 10.226], [1.929, 7.195, 10.308], [8.063, 3.944, 11.704], [4.094, 4.014, 11.865], [4.425, 10.445, 12.197], [6.24, 2.34, 12.032], [8.03, 10.536, 12.21], [2.073, 2.608, 12.036], [0.652, 8.141, 12.385], [5.947, 8.478, 12.404], [2.777, 8.006, 13.557], [2.251, 10.417, 13.438], [6.207, 11.584, 13.604], [0.687, 1.5, 13.786], [4.682, 2.643, 13.909], [3.735, 5.3, 13.926], [8.269, 4.244, 14.053], [7.282, 6.847, 14.096], [4.91, 7.497, 14.684], [4.376, 9.955, 14.83], [1.579, 6.186, 14.92], [3.001, 1.1, 14.904], [2.341, 3.504, 15.122], [5.977, 4.86, 15.082], [0.695, 8.699, 15.194], [6.712, 2.31, 15.324], [7.83, 10.934, 15.539], [5.088, 11.748, 16.435], [2.313, 10.591, 16.496], [6.219, 9.265, 16.517], [3.687, 5.553, 16.608], [8.16, 4.244, 16.644], [7.226, 6.784, 16.609], [0.95, 1.686, 16.648], [4.567, 3.023, 16.683], [2.802, 7.972, 16.742], [0.575, 8.65, 17.94], [5.902, 4.884, 17.984], [2.333, 3.645, 17.986], [5.0, 7.415, 18.019], [1.408, 6.173, 18.007], [7.658, 11.18, 17.993], [6.778, 2.37, 18.083], [4.18, 9.76, 18.086], [3.184, 1.217, 18.088], [1.88, 10.562, 19.246], [6.391, 9.296, 19.278], [2.755, 8.023, 19.399], [0.979, 1.743, 19.325], [5.431, 0.469, 19.241], [8.129, 4.262, 19.323], [4.566, 3.006, 19.356], [7.244, 6.776, 19.303], [3.665, 5.507, 19.315], [7.678, 11.185, 20.768], [4.128, 9.925, 20.763], [0.541, 8.664, 20.774], [6.783, 2.368, 20.776], [3.22, 1.103, 20.765], [5.906, 4.899, 20.782], [2.325, 3.622, 20.784], [5.022, 7.413, 20.774], [1.426, 6.133, 20.786], [5.452, 0.485, 22.098], [1.88, 10.543, 22.08], [6.345, 9.305, 22.104], [4.558, 3.002, 22.124], [0.987, 1.734, 22.113], [3.664, 5.514, 22.109], [8.123, 4.248, 22.117], [2.774, 8.021, 22.111], [7.24, 6.778, 22.115], [7.693, 11.192, 23.432], [4.104, 9.918, 23.444], [0.544, 8.658, 23.432], [6.8, 2.385, 23.445], [3.211, 1.097, 23.44], [5.903, 4.903, 23.463], [2.321, 3.612, 23.461], [5.014, 7.413, 23.459], [1.429, 6.133, 23.454], [5.482, 0.478, 24.865], [1.845, 10.541, 24.891], [6.374, 9.302, 24.887], [4.559, 2.99, 24.936], [0.971, 1.736, 24.974], [3.654, 5.524, 24.916], [8.138, 4.265, 24.939], [2.746, 8.024, 24.908], [7.271, 6.786, 24.951]]}, "structure_relaxed_in_r2scan": {"lattice_angstrom": [[8.029, 0.0, 0.0], [0.0, 11.333, 0.0], [2.634, -1.329, 42.273]], "species": ["V", "V", "V", "V", "V", "V", "V", "V", "V", "Pd", "Pd", "Pd", "Pd", "Pd", "Pd", "Pd", "Pd", "Pd", "As", "Pd", "Pd", "Al", "Al", "Al", "Pd", "Pd", "Pd", "As", "As", "Pd", "Pd", "Pd", "Pd", "Pd", "As", "As", "As", "As", "Ga", "Ga", "Ga", "Ga", "Al", "Al", "Al", "Al", "As", "As", "As", "As", "Ga", "As", "Ga", "As", "Ga", "As", "Ga", "As", "Al", "Al", "Al", "Al", "As", "As", "As", "As", "Ga", "As", "Ga", "As", "Ga", "As", "Ga", "As", "Al", "Al", "Al", "Al", "As", "As", "As", "As", "Ga", "As", "Ga", "As", "Ga", "As", "Ga", "As", "Al", "Al", "Al", "Al", "As", "As", "As", "As", "Ga", "As", "Ga", "As", "Ga", "As", "Ga", "As", "As", "As", "As", "As", "Al", "Al", "Al", "Al", "Ga", "Ga", "As", "Ga", "Ga", "As", "As", "As", "As", "As", "As", "Al", "As", "Al", "Pd", "Al", "Al", "Pd", "Pd", "Pd", "Pd", "Ga", "Al", "As", "Pd", "Al", "Pd", "Ga", "Pd", "Pd", "Pd", "Ga", "As", "Pd", "Pd", "Pd", "Pd", "Pd", "Pd", "Pd", "Pd", "As", "V", "V", "V", "V", "V", "V", "V", "V", "V", "Pd", "Pd", "Pd", "Pd", "Pd", "Pd", "Pd", "Pd", "Pd", "Pd", "Pd", "Pd", "Pd", "Pd", "Pd", "Pd", "Pd", "Pd", "V", "V", "V", "V", "V", "V", "V", "V", "V", "Pd", "Pd", "Pd", "Pd", "Pd", "Pd", "Pd", "Pd", "Pd", "Pd", "Pd", "Pd", "Pd", "Pd", "Pd", "Pd", "Pd", "Pd"], "cartesian_positions_angstrom": [[0.585, 2.382, -16.167], [1.466, 11.254, -16.11], [2.38, 8.723, -16.146], [7.74, 5.022, -16.096], [4.165, 3.71, -16.054], [3.243, 6.212, -16.11], [5.946, 9.997, -16.024], [5.045, 1.117, -15.994], [6.83, 7.505, -15.902], [2.676, 1.76, -14.768], [3.599, 10.555, -14.74], [7.373, 0.572, -14.711], [5.556, 5.622, -14.681], [4.377, 8.027, -14.601], [0.248, 9.371, -14.653], [1.141, 6.871, -14.598], [6.685, 3.169, -14.53], [1.776, 4.28, -14.516], [4.271, 3.556, -13.579], [5.902, 9.95, -13.386], [4.948, 1.197, -13.322], [7.751, 5.156, -13.171], [0.617, 2.307, -13.2], [3.301, 6.252, -13.255], [6.834, 7.448, -13.043], [1.622, 11.266, -13.003], [2.292, 8.473, -12.531], [3.833, 10.399, -12.217], [8.033, 9.517, -12.167], [2.712, 2.542, -12.022], [1.839, 5.063, -11.644], [7.212, 0.626, -11.967], [5.163, 5.175, -11.96], [7.428, 3.465, -11.382], [5.96, 1.648, -10.09], [6.06, 7.122, -10.395], [2.015, 7.268, -10.28], [2.017, 1.497, -9.927], [4.019, 11.46, -9.9], [7.966, 5.651, -10.089], [3.917, 5.784, -9.922], [-0.031, 11.561, -9.668], [5.979, 8.361, -8.161], [6.086, 2.891, -7.991], [2.005, 8.457, -8.083], [2.038, 2.91, -7.965], [4.031, 9.86, -8.044], [7.986, 9.817, -8.013], [8.071, 4.304, -8.016], [4.052, 4.278, -8.008], [8.029, 0.0, -6.022], [6.022, 7.089, -6.022], [8.029, 5.667, -6.022], [6.022, 1.422, -6.022], [4.015, 0.0, -6.022], [2.007, 7.089, -6.022], [4.015, 5.667, -6.022], [2.007, 1.422, -6.022], [6.022, 8.5, -4.015], [6.022, 2.833, -4.015], [2.007, 8.5, -4.015], [2.007, 2.833, -4.015], [8.029, 9.911, -4.015], [8.029, 4.245, -4.015], [4.015, 9.911, -4.015], [4.015, 4.245, -4.015], [8.029, 0.0, -2.007], [6.022, 7.089, -2.007], [8.029, 5.667, -2.007], [6.022, 1.422, -2.007], [4.015, 0.0, -2.007], [2.007, 7.089, -2.007], [4.015, 5.667, -2.007], [2.007, 1.422, -2.007], [6.022, 8.5, 0.0], [6.022, 2.833, 0.0], [2.007, 8.5, 0.0], [2.007, 2.833, 0.0], [8.029, 9.911, 0.0], [8.029, 4.245, 0.0], [4.015, 9.911, 0.0], [4.015, 4.245, 0.0], [8.029, 0.0, 2.007], [6.022, 7.089, 2.007], [8.029, 5.667, 2.007], [6.022, 1.422, 2.007], [4.015, 0.0, 2.007], [2.007, 7.089, 2.007], [4.015, 5.667, 2.007], [2.007, 1.422, 2.007], [6.022, 8.5, 4.015], [6.022, 2.833, 4.015], [2.007, 8.5, 4.015], [2.007, 2.833, 4.015], [8.029, 9.911, 4.015], [8.029, 4.245, 4.015], [4.015, 9.911, 4.015], [4.015, 4.245, 4.015], [8.029, 0.0, 6.022], [6.022, 7.089, 6.022], [8.029, 5.667, 6.022], [6.022, 1.422, 6.022], [4.015, 0.0, 6.022], [2.007, 7.089, 6.022], [4.015, 5.667, 6.022], [2.007, 1.422, 6.022], [0.009, 9.843, 7.998], [4.006, 9.84, 8.005], [0.018, 4.286, 8.008], [3.999, 4.302, 8.044], [6.028, 2.922, 7.965], [2.019, 2.854, 8.021], [6.015, 8.459, 8.079], [2.0, 8.424, 8.114], [8.071, 11.327, 9.911], [4.105, 11.351, 9.904], [6.08, 1.4, 9.831], [3.95, 5.76, 10.046], [-0.004, 5.754, 9.989], [2.083, 1.35, 9.952], [5.989, 7.147, 10.195], [1.944, 7.197, 10.289], [8.038, 4.008, 11.698], [4.081, 4.026, 11.899], [4.458, 10.424, 12.198], [6.257, 2.364, 12.044], [8.058, 10.525, 12.236], [2.026, 2.654, 12.023], [0.679, 8.106, 12.366], [5.946, 8.455, 12.376], [2.792, 8.009, 13.557], [2.288, 10.409, 13.449], [6.232, 11.58, 13.619], [0.721, 1.476, 13.785], [4.681, 2.602, 13.916], [3.722, 5.31, 13.954], [8.265, 4.2, 14.056], [7.295, 6.882, 14.09], [4.939, 7.507, 14.635], [4.389, 9.958, 14.846], [1.545, 6.156, 14.924], [3.006, 1.097, 14.966], [2.344, 3.496, 15.119], [5.978, 4.864, 15.053], [0.693, 8.67, 15.185], [6.723, 2.291, 15.332], [7.834, 10.92, 15.596], [5.103, 11.741, 16.436], [2.32, 10.549, 16.474], [6.212, 9.235, 16.519], [3.689, 5.58, 16.592], [8.136, 4.221, 16.626], [7.225, 6.764, 16.619], [0.953, 1.665, 16.656], [4.586, 3.04, 16.672], [2.757, 7.966, 16.795], [0.545, 8.642, 17.948], [5.903, 4.889, 17.987], [2.346, 3.613, 17.958], [5.005, 7.442, 18.028], [1.397, 6.124, 18.045], [7.62, 11.208, 18.008], [6.769, 2.408, 18.088], [4.181, 9.777, 18.084], [3.178, 1.24, 18.051], [1.877, 10.563, 19.234], [6.384, 9.307, 19.276], [2.752, 8.031, 19.381], [0.969, 1.732, 19.318], [5.421, 0.481, 19.234], [8.131, 4.254, 19.317], [4.554, 3.012, 19.342], [7.232, 6.784, 19.301], [3.666, 5.521, 19.301], [7.668, 11.185, 20.779], [4.125, 9.934, 20.757], [0.542, 8.673, 20.758], [6.768, 2.366, 20.774], [3.208, 1.111, 20.761], [5.901, 4.9, 20.783], [2.322, 3.631, 20.784], [5.016, 7.416, 20.768], [1.421, 6.138, 20.776], [5.447, 0.482, 22.117], [1.876, 10.557, 22.09], [6.343, 9.302, 22.111], [4.55, 3.008, 22.131], [0.983, 1.743, 22.12], [3.661, 5.517, 22.111], [8.122, 4.254, 22.122], [2.775, 8.031, 22.122], [7.238, 6.781, 22.12], [7.689, 11.198, 23.444], [4.098, 9.922, 23.454], [0.544, 8.66, 23.431], [6.797, 2.388, 23.448], [3.205, 1.109, 23.455], [5.893, 4.898, 23.478], [2.323, 3.622, 23.471], [5.004, 7.408, 23.466], [1.433, 6.142, 23.453], [5.47, 0.488, 24.867], [1.842, 10.544, 24.891], [6.361, 9.296, 24.885], [4.562, 2.992, 24.972], [0.967, 1.738, 24.984], [3.648, 5.511, 24.939], [8.141, 4.264, 24.939], [2.749, 8.023, 24.925], [7.274, 6.782, 24.954]]}}, {"contact_face": "(001)", "contact_strains_percent": [0.2, -1.6], "area_angstrom2": 91.0, "formula": "Al26As48Ga24Pd75V27", "electron_barrier_eV": 0.91, "hole_barrier_eV": 0.83, "interface_energy_J_per_m2": 0.42, "rough_electron_barriers_at_the_semiconductors_upper_and_lower_faces_from_the_field_in_its_middle_eV": [1.06, 0.77], "depth_of_the_deepest_atom_whose_bonding_differs_from_the_bulks_angstrom": 4.0, "k_mesh": [4, 2, 1], "largest_force_eV_per_angstrom": 0.081, "relaxation_settled": true, "thickest_mixed_layer_angstrom": 4.8, "contact_atoms": 102, "contact_atoms_over_3.6_angstrom_from_the_semiconductors": 50, "structure_from_the_learned_potential": {"lattice_angstrom": [[8.029, 0.0, 0.0], [0.0, 11.333, 0.0], [-2.515, -4.428, 39.467]], "species": ["V", "V", "V", "V", "V", "V", "V", "V", "V", "Pd", "Pd", "Pd", "Pd", "Pd", "Pd", "Pd", "Pd", "Pd", "As", "As", "Al", "Pd", "Pd", "Al", "Pd", "Pd", "Pd", "As", "Al", "Pd", "Pd", "Pd", "Pd", "Pd", "As", "As", "As", "Pd", "Ga", "Ga", "As", "Ga", "Ga", "Al", "Al", "Al", "Al", "As", "As", "As", "As", "Ga", "As", "Ga", "As", "Ga", "As", "Ga", "As", "Al", "Al", "Al", "Al", "As", "As", "As", "As", "Ga", "As", "Ga", "As", "Ga", "As", "Ga", "As", "Al", "Al", "Al", "Al", "As", "As", "As", "As", "Ga", "As", "Ga", "As", "Ga", "As", "Ga", "As", "Al", "Al", "Al", "Al", "As", "As", "As", "As", "Ga", "As", "Ga", "As", "Ga", "As", "Ga", "As", "As", "As", "As", "As", "Al", "Al", "Al", "Al", "Pd", "Ga", "Ga", "Ga", "Ga", "Pd", "As", "Pd", "Pd", "Pd", "Pd", "Pd", "Pd", "As", "As", "Pd", "Pd", "Pd", "Al", "Al", "As", "Al", "Pd", "Pd", "Pd", "Pd", "Pd", "Pd", "Pd", "Pd", "As", "V", "V", "V", "V", "V", "V", "V", "V", "V", "Pd", "Pd", "Pd", "Pd", "Pd", "Pd", "Pd", "Pd", "Pd", "Pd", "Pd", "Pd", "Pd", "Pd", "Pd", "Pd", "Pd", "Pd", "V", "V", "V", "V", "V", "V", "V", "V", "V", "Pd", "Pd", "Pd", "Pd", "Pd", "Pd", "Pd", "Pd", "Pd", "Pd", "Pd", "Pd", "Pd", "Pd", "Pd", "Pd", "Pd", "Pd"], "cartesian_positions_angstrom": [[3.197, 3.043, -16.3], [5.909, 10.568, -16.205], [0.511, 3.044, -16.233], [5.944, 3.003, -16.251], [0.565, 10.581, -16.152], [3.274, 6.73, -16.117], [5.858, 6.725, -15.892], [3.186, 10.64, -15.908], [0.474, 6.692, -15.879], [4.513, 8.632, -14.606], [1.892, 8.498, -14.652], [1.88, 4.696, -14.615], [4.512, 4.592, -14.655], [7.194, 4.584, -14.6], [7.212, 8.688, -14.589], [7.268, 1.352, -14.626], [1.9, 1.566, -14.671], [4.562, 1.613, -14.626], [5.621, 10.782, -13.874], [1.072, 10.666, -13.819], [3.15, 6.761, -13.295], [0.474, 6.688, -13.204], [5.75, 6.591, -13.221], [0.6, 3.269, -12.964], [3.371, 10.904, -12.97], [6.186, 2.711, -12.422], [3.108, 2.661, -12.442], [4.632, 4.546, -12.146], [6.912, 8.624, -12.051], [1.384, 9.136, -11.797], [4.372, 8.544, -11.703], [0.824, 0.852, -11.941], [5.986, 11.085, -11.532], [2.074, 5.114, -11.642], [1.929, 7.314, -10.187], [2.554, 1.636, -10.268], [6.287, 1.729, -10.193], [0.337, 3.098, -10.469], [3.68, 10.681, -10.426], [8.053, 10.592, -10.238], [6.022, 7.164, -10.092], [8.002, 5.621, -10.249], [3.977, 5.806, -9.965], [2.023, 2.826, -8.095], [6.034, 2.877, -8.003], [2.033, 8.467, -7.984], [6.007, 8.5, -8.009], [4.01, 4.278, -8.036], [4.0, 9.909, -8.061], [8.05, 9.846, -7.954], [0.011, 4.283, -8.06], [8.029, 0.0, -6.022], [6.022, 7.089, -6.022], [8.029, 5.667, -6.022], [6.022, 1.422, -6.022], [4.015, 0.0, -6.022], [2.007, 7.089, -6.022], [4.015, 5.667, -6.022], [2.007, 1.422, -6.022], [6.022, 8.5, -4.015], [6.022, 2.833, -4.015], [2.007, 8.5, -4.015], [2.007, 2.833, -4.015], [8.029, 9.911, -4.015], [8.029, 4.245, -4.015], [4.015, 9.911, -4.015], [4.015, 4.245, -4.015], [8.029, 0.0, -2.007], [6.022, 7.089, -2.007], [8.029, 5.667, -2.007], [6.022, 1.422, -2.007], [4.015, 0.0, -2.007], [2.007, 7.089, -2.007], [4.015, 5.667, -2.007], [2.007, 1.422, -2.007], [6.022, 8.5, 0.0], [6.022, 2.833, 0.0], [2.007, 8.5, 0.0], [2.007, 2.833, 0.0], [8.029, 9.911, 0.0], [8.029, 4.245, 0.0], [4.015, 9.911, 0.0], [4.015, 4.245, 0.0], [8.029, 0.0, 2.007], [6.022, 7.089, 2.007], [8.029, 5.667, 2.007], [6.022, 1.422, 2.007], [4.015, 0.0, 2.007], [2.007, 7.089, 2.007], [4.015, 5.667, 2.007], [2.007, 1.422, 2.007], [6.022, 8.5, 4.015], [6.022, 2.833, 4.015], [2.007, 8.5, 4.015], [2.007, 2.833, 4.015], [8.029, 9.911, 4.015], [8.029, 4.245, 4.015], [4.015, 9.911, 4.015], [4.015, 4.245, 4.015], [8.029, 0.0, 6.022], [6.022, 7.089, 6.022], [8.029, 5.667, 6.022], [6.022, 1.422, 6.022], [4.015, 0.0, 6.022], [2.007, 7.089, 6.022], [4.015, 5.667, 6.022], [2.007, 1.422, 6.022], [7.919, 9.703, 7.829], [0.053, 4.26, 8.018], [3.932, 9.83, 7.976], [3.937, 4.393, 8.082], [6.085, 2.795, 8.101], [1.919, 8.38, 8.111], [5.893, 8.317, 8.184], [2.058, 2.667, 8.303], [5.87, 5.965, 9.164], [0.295, 5.859, 9.887], [3.889, 11.42, 9.843], [3.402, 6.302, 9.737], [0.427, 10.74, 9.896], [4.249, 2.571, 9.879], [7.08, 1.532, 10.141], [1.783, 1.376, 10.458], [4.811, 8.325, 10.522], [1.65, 7.832, 10.547], [2.094, 4.192, 10.929], [5.902, 10.926, 11.326], [6.76, 6.352, 11.822], [7.206, 8.767, 11.296], [5.262, 4.483, 11.386], [1.111, 10.115, 12.207], [3.693, 6.215, 12.258], [6.028, 2.329, 12.239], [3.46, 2.319, 12.295], [0.484, 2.49, 12.309], [3.591, 9.979, 12.247], [1.112, 5.92, 12.516], [7.415, 4.351, 13.735], [1.993, 0.888, 13.7], [7.331, 8.283, 13.725], [2.042, 7.959, 13.695], [7.376, 0.359, 13.759], [2.064, 3.929, 13.773], [4.683, 0.474, 13.767], [4.738, 4.204, 13.83], [4.724, 7.914, 13.904], [3.42, 9.919, 14.988], [6.086, 2.333, 15.122], [0.815, 9.954, 15.122], [3.331, 6.074, 15.161], [5.96, 9.918, 15.214], [0.697, 6.159, 15.214], [0.552, 2.35, 15.252], [6.062, 6.155, 15.18], [3.525, 2.346, 15.302], [4.724, 0.439, 16.483], [4.706, 8.028, 16.507], [4.724, 4.27, 16.503], [2.05, 0.465, 16.423], [2.041, 8.059, 16.409], [2.034, 4.228, 16.469], [7.399, 0.417, 16.47], [7.404, 8.07, 16.426], [7.386, 4.271, 16.471], [3.377, 9.914, 17.935], [3.37, 6.144, 17.918], [3.382, 2.352, 17.931], [0.711, 9.908, 17.932], [0.706, 6.164, 17.93], [0.699, 2.343, 17.92], [6.057, 9.897, 17.948], [6.062, 6.169, 17.924], [6.058, 2.346, 17.914], [2.04, 8.012, 19.276], [2.024, 4.243, 19.255], [2.042, 0.48, 19.26], [7.4, 8.015, 19.292], [7.398, 4.245, 19.254], [7.393, 0.476, 19.264], [4.709, 8.014, 19.276], [4.723, 4.246, 19.252], [4.714, 0.479, 19.272], [3.38, 9.927, 20.601], [3.38, 6.082, 20.587], [3.37, 2.398, 20.597], [0.702, 9.931, 20.593], [0.7, 6.091, 20.626], [0.703, 2.384, 20.598], [6.054, 9.941, 20.612], [6.053, 6.081, 20.6], [6.054, 2.391, 20.587], [2.035, 8.0, 22.073], [2.033, 4.236, 22.153], [2.05, 0.498, 22.066], [7.399, 8.006, 22.058], [7.395, 4.215, 22.149], [7.384, 0.534, 22.083], [4.722, 8.008, 22.038], [4.719, 4.176, 22.171], [4.707, 0.547, 22.098]]}, "structure_relaxed_in_r2scan": {"lattice_angstrom": [[8.029, 0.0, 0.0], [0.0, 11.333, 0.0], [-2.503, -4.414, 39.441]], "species": ["V", "V", "V", "V", "V", "V", "V", "V", "V", "Pd", "Pd", "Pd", "Pd", "Pd", "Pd", "Pd", "Pd", "Pd", "As", "As", "Al", "Pd", "Pd", "Al", "Pd", "Pd", "Pd", "As", "Al", "Pd", "Pd", "Pd", "Pd", "Pd", "As", "As", "As", "Pd", "Ga", "Ga", "As", "Ga", "Ga", "Al", "Al", "Al", "Al", "As", "As", "As", "As", "Ga", "As", "Ga", "As", "Ga", "As", "Ga", "As", "Al", "Al", "Al", "Al", "As", "As", "As", "As", "Ga", "As", "Ga", "As", "Ga", "As", "Ga", "As", "Al", "Al", "Al", "Al", "As", "As", "As", "As", "Ga", "As", "Ga", "As", "Ga", "As", "Ga", "As", "Al", "Al", "Al", "Al", "As", "As", "As", "As", "Ga", "As", "Ga", "As", "Ga", "As", "Ga", "As", "As", "As", "As", "As", "Al", "Al", "Al", "Al", "Pd", "Ga", "Ga", "Ga", "Ga", "Pd", "As", "Pd", "Pd", "Pd", "Pd", "Pd", "Pd", "As", "As", "Pd", "Pd", "Pd", "Al", "Al", "As", "Al", "Pd", "Pd", "Pd", "Pd", "Pd", "Pd", "Pd", "Pd", "As", "V", "V", "V", "V", "V", "V", "V", "V", "V", "Pd", "Pd", "Pd", "Pd", "Pd", "Pd", "Pd", "Pd", "Pd", "Pd", "Pd", "Pd", "Pd", "Pd", "Pd", "Pd", "Pd", "Pd", "V", "V", "V", "V", "V", "V", "V", "V", "V", "Pd", "Pd", "Pd", "Pd", "Pd", "Pd", "Pd", "Pd", "Pd", "Pd", "Pd", "Pd", "Pd", "Pd", "Pd", "Pd", "Pd", "Pd"], "cartesian_positions_angstrom": [[3.165, 3.05, -16.231], [5.876, 10.554, -16.219], [0.503, 3.042, -16.172], [5.96, 2.993, -16.207], [0.59, 10.541, -16.18], [3.282, 6.732, -16.127], [5.864, 6.744, -15.887], [3.149, 10.592, -15.924], [0.435, 6.7, -15.884], [4.488, 8.622, -14.593], [1.868, 8.434, -14.667], [1.882, 4.818, -14.603], [4.525, 4.631, -14.652], [7.188, 4.607, -14.591], [7.198, 8.723, -14.608], [7.286, 1.281, -14.631], [1.91, 1.52, -14.665], [4.572, 1.6, -14.604], [5.604, 10.761, -13.881], [1.109, 10.62, -13.845], [3.13, 6.809, -13.268], [0.418, 6.695, -13.172], [5.732, 6.624, -13.194], [0.63, 3.271, -13.041], [3.367, 10.942, -12.884], [6.236, 2.725, -12.48], [3.07, 2.699, -12.457], [4.665, 4.545, -12.19], [6.838, 8.67, -12.105], [1.325, 9.093, -11.842], [4.3, 8.569, -11.692], [0.871, 0.856, -11.965], [6.021, 11.159, -11.56], [2.081, 5.143, -11.621], [1.938, 7.326, -10.203], [2.565, 1.601, -10.253], [6.264, 1.804, -10.224], [0.339, 3.098, -10.503], [3.856, 10.773, -10.349], [8.079, 10.598, -10.274], [6.002, 7.142, -10.114], [8.01, 5.642, -10.203], [3.971, 5.763, -9.975], [2.001, 2.787, -8.116], [6.017, 2.877, -8.008], [2.028, 8.469, -7.994], [6.022, 8.483, -8.027], [3.984, 4.258, -8.03], [4.013, 9.898, -8.03], [8.052, 9.867, -7.974], [0.007, 4.261, -8.042], [8.029, 0.0, -6.022], [6.022, 7.089, -6.022], [8.029, 5.667, -6.022], [6.022, 1.422, -6.022], [4.015, 0.0, -6.022], [2.007, 7.089, -6.022], [4.015, 5.667, -6.022], [2.007, 1.422, -6.022], [6.022, 8.5, -4.015], [6.022, 2.833, -4.015], [2.007, 8.5, -4.015], [2.007, 2.833, -4.015], [8.029, 9.911, -4.015], [8.029, 4.245, -4.015], [4.015, 9.911, -4.015], [4.015, 4.245, -4.015], [8.029, 0.0, -2.007], [6.022, 7.089, -2.007], [8.029, 5.667, -2.007], [6.022, 1.422, -2.007], [4.015, 0.0, -2.007], [2.007, 7.089, -2.007], [4.015, 5.667, -2.007], [2.007, 1.422, -2.007], [6.022, 8.5, 0.0], [6.022, 2.833, 0.0], [2.007, 8.5, 0.0], [2.007, 2.833, 0.0], [8.029, 9.911, 0.0], [8.029, 4.245, 0.0], [4.015, 9.911, 0.0], [4.015, 4.245, 0.0], [8.029, 0.0, 2.007], [6.022, 7.089, 2.007], [8.029, 5.667, 2.007], [6.022, 1.422, 2.007], [4.015, 0.0, 2.007], [2.007, 7.089, 2.007], [4.015, 5.667, 2.007], [2.007, 1.422, 2.007], [6.022, 8.5, 4.015], [6.022, 2.833, 4.015], [2.007, 8.5, 4.015], [2.007, 2.833, 4.015], [8.029, 9.911, 4.015], [8.029, 4.245, 4.015], [4.015, 9.911, 4.015], [4.015, 4.245, 4.015], [8.029, 0.0, 6.022], [6.022, 7.089, 6.022], [8.029, 5.667, 6.022], [6.022, 1.422, 6.022], [4.015, 0.0, 6.022], [2.007, 7.089, 6.022], [4.015, 5.667, 6.022], [2.007, 1.422, 6.022], [7.94, 9.688, 7.815], [0.027, 4.261, 8.006], [3.958, 9.825, 7.98], [3.928, 4.387, 8.086], [6.082, 2.783, 8.105], [1.946, 8.369, 8.136], [5.921, 8.29, 8.21], [2.039, 2.67, 8.315], [5.88, 5.891, 9.116], [0.319, 5.82, 9.889], [3.874, 11.401, 9.853], [3.427, 6.299, 9.754], [0.302, 10.74, 9.908], [4.227, 2.558, 9.87], [7.055, 1.523, 10.128], [1.764, 1.364, 10.459], [4.844, 8.298, 10.517], [1.663, 7.796, 10.554], [2.111, 4.175, 10.934], [5.844, 10.892, 11.355], [6.73, 6.334, 11.747], [7.243, 8.744, 11.303], [5.223, 4.48, 11.413], [1.06, 10.1, 12.206], [3.678, 6.239, 12.297], [6.024, 2.305, 12.237], [3.458, 2.344, 12.322], [0.495, 2.498, 12.348], [3.515, 10.142, 12.325], [1.086, 5.928, 12.508], [7.412, 4.386, 13.73], [2.011, 0.871, 13.664], [7.312, 8.183, 13.733], [2.04, 7.961, 13.703], [7.38, 0.391, 13.778], [2.08, 3.96, 13.759], [4.699, 0.518, 13.821], [4.758, 4.206, 13.846], [4.745, 7.896, 13.939], [3.412, 9.922, 14.999], [6.091, 2.346, 15.159], [0.77, 9.966, 15.113], [3.311, 6.075, 15.173], [6.008, 9.943, 15.202], [0.732, 6.155, 15.216], [0.559, 2.361, 15.242], [6.073, 6.152, 15.235], [3.509, 2.346, 15.316], [4.724, 0.437, 16.489], [4.706, 8.043, 16.49], [4.728, 4.268, 16.507], [2.054, 0.456, 16.388], [2.037, 8.071, 16.393], [2.039, 4.226, 16.464], [7.4, 0.431, 16.475], [7.412, 8.066, 16.427], [7.394, 4.265, 16.457], [3.375, 9.916, 17.941], [3.369, 6.153, 17.905], [3.381, 2.35, 17.928], [0.716, 9.913, 17.933], [0.709, 6.166, 17.927], [0.705, 2.337, 17.914], [6.059, 9.898, 17.948], [6.068, 6.176, 17.915], [6.064, 2.347, 17.91], [2.034, 8.028, 19.287], [2.018, 4.248, 19.254], [2.062, 0.481, 19.263], [7.413, 8.031, 19.3], [7.404, 4.243, 19.247], [7.385, 0.473, 19.255], [4.71, 8.02, 19.277], [4.731, 4.252, 19.252], [4.709, 0.481, 19.28], [3.385, 9.92, 20.616], [3.382, 6.097, 20.58], [3.375, 2.398, 20.597], [0.704, 9.948, 20.613], [0.702, 6.109, 20.629], [0.709, 2.365, 20.596], [6.056, 9.948, 20.629], [6.058, 6.094, 20.589], [6.053, 2.378, 20.58], [2.034, 8.017, 22.086], [2.037, 4.236, 22.133], [2.057, 0.493, 22.079], [7.395, 8.03, 22.063], [7.402, 4.196, 22.107], [7.387, 0.542, 22.096], [4.722, 8.006, 22.048], [4.722, 4.186, 22.143], [4.71, 0.543, 22.106]]}}, {"contact_face": "(010)", "contact_strains_percent": [4.2, -2.8], "area_angstrom2": 45.5, "formula": "Al14As23Ga12Pd30V10", "electron_barrier_eV": 0.84, "hole_barrier_eV": 0.9, "interface_energy_J_per_m2": 0.53, "rough_electron_barriers_at_the_semiconductors_upper_and_lower_faces_from_the_field_in_its_middle_eV": [0.94, 0.74], "depth_of_the_deepest_atom_whose_bonding_differs_from_the_bulks_angstrom": 4.0, "k_mesh": [6, 4, 1], "largest_force_eV_per_angstrom": 0.086, "relaxation_settled": true, "thickest_mixed_layer_angstrom": 2.4, "contact_atoms": 40, "contact_atoms_over_3.6_angstrom_from_the_semiconductors": 16, "structure_from_the_learned_potential": {"lattice_angstrom": [[0.0, 5.667, 0.0], [-8.029, 0.0, 0.0], [-1.39, 0.85, 36.094]], "species": ["V", "Pd", "Pd", "V", "Pd", "Pd", "Al", "As", "Al", "Pd", "Pd", "Pd", "Pd", "Pd", "As", "Ga", "As", "Ga", "Al", "Al", "As", "As", "Ga", "As", "Ga", "As", "Al", "Al", "As", "As", "Ga", "As", "Ga", "As", "Al", "Al", "As", "As", "Ga", "As", "Ga", "As", "Al", "Al", "As", "As", "Ga", "As", "Ga", "As", "As", "As", "Al", "Al", "Ga", "As", "Ga", "Pd", "As", "Pd", "Pd", "Al", "Pd", "Pd", "Al", "Pd", "Pd", "V", "Pd", "V", "Pd", "V", "V", "Pd", "Pd", "Pd", "Pd", "V", "V", "Pd", "Pd", "Pd", "Pd", "V", "V", "Pd", "Pd", "Pd", "Pd"], "cartesian_positions_angstrom": [[-3.532, 0.505, -14.417], [-6.208, 3.359, -14.455], [-6.174, 0.518, -14.434], [-3.568, 3.409, -14.401], [-0.865, 0.588, -14.224], [-0.9, 3.378, -14.212], [-7.31, 1.959, -12.717], [-7.548, 4.772, -12.618], [-2.21, 2.001, -12.436], [-4.924, 4.663, -12.456], [-4.74, 1.828, -12.435], [-2.297, 4.935, -12.333], [-0.5, 3.122, -10.911], [-3.411, 3.186, -10.434], [-6.084, 1.539, -10.229], [-4.035, 5.647, -10.302], [-1.879, 1.179, -9.903], [-7.845, 5.485, -9.972], [-2.074, 2.846, -8.04], [-6.0, 2.791, -8.048], [-4.079, 4.293, -8.08], [-8.018, 4.146, -7.956], [-4.015, 0.0, -6.022], [-6.022, 1.422, -6.022], [0.0, 0.0, -6.022], [-2.007, 1.422, -6.022], [-6.022, 2.833, -4.015], [-2.007, 2.833, -4.015], [-4.015, 4.245, -4.015], [0.0, 4.245, -4.015], [-4.015, 0.0, -2.007], [-6.022, 1.422, -2.007], [0.0, 0.0, -2.007], [-2.007, 1.422, -2.007], [-6.022, 2.833, 0.0], [-2.007, 2.833, 0.0], [-4.015, 4.245, 0.0], [0.0, 4.245, 0.0], [-4.015, 0.0, 2.007], [-6.022, 1.422, 2.007], [0.0, 0.0, 2.007], [-2.007, 1.422, 2.007], [-6.022, 2.833, 4.015], [-2.007, 2.833, 4.015], [-4.015, 4.245, 4.015], [0.0, 4.245, 4.015], [-4.015, 0.0, 6.022], [-6.022, 1.422, 6.022], [0.0, 0.0, 6.022], [-2.007, 1.422, 6.022], [-0.028, 4.21, 7.979], [-3.916, 4.239, 8.042], [-6.019, 2.892, 7.994], [-1.963, 2.739, 8.08], [-4.017, 0.309, 9.91], [-6.191, 1.402, 9.964], [-0.163, 5.23, 10.187], [-5.167, 3.773, 10.349], [-1.881, 1.537, 10.299], [-0.902, 3.309, 11.941], [-6.361, 5.622, 12.072], [-6.403, 2.76, 12.251], [-3.57, 5.548, 12.355], [-3.78, 2.742, 12.445], [-0.904, 5.733, 12.686], [-7.494, 1.47, 14.166], [-7.479, 4.218, 14.183], [-4.882, 4.26, 14.255], [-2.209, 1.44, 14.265], [-4.893, 1.315, 14.281], [-2.182, 4.215, 14.316], [-0.843, 2.802, 16.109], [-0.868, 5.649, 16.09], [-3.594, 2.811, 16.125], [-3.598, 5.65, 16.116], [-6.208, 2.812, 16.14], [-6.235, 5.648, 16.121], [-4.881, 4.224, 17.982], [-4.88, 1.409, 17.986], [-7.611, 4.23, 17.994], [-7.609, 1.392, 17.997], [-2.2, 4.228, 17.976], [-2.2, 1.396, 17.971], [-0.902, 5.65, 19.81], [-0.919, 2.791, 19.851], [-3.542, 5.656, 19.882], [-3.554, 2.821, 19.903], [-6.179, 5.642, 19.815], [-6.192, 2.811, 19.828]]}, "structure_relaxed_in_r2scan": {"lattice_angstrom": [[0.0, 5.667, 0.0], [-8.029, 0.0, 0.0], [-1.382, 0.863, 36.086]], "species": ["V", "Pd", "Pd", "V", "Pd", "Pd", "Al", "As", "Al", "Pd", "Pd", "Pd", "Pd", "Pd", "As", "Ga", "As", "Ga", "Al", "Al", "As", "As", "Ga", "As", "Ga", "As", "Al", "Al", "As", "As", "Ga", "As", "Ga", "As", "Al", "Al", "As", "As", "Ga", "As", "Ga", "As", "Al", "Al", "As", "As", "Ga", "As", "Ga", "As", "As", "As", "Al", "Al", "Ga", "As", "Ga", "Pd", "As", "Pd", "Pd", "Al", "Pd", "Pd", "Al", "Pd", "Pd", "V", "Pd", "V", "Pd", "V", "V", "Pd", "Pd", "Pd", "Pd", "V", "V", "Pd", "Pd", "Pd", "Pd", "V", "V", "Pd", "Pd", "Pd", "Pd"], "cartesian_positions_angstrom": [[-3.535, 0.458, -14.415], [-6.189, 3.355, -14.467], [-6.153, 0.514, -14.43], [-3.566, 3.433, -14.408], [-0.874, 0.599, -14.195], [-0.902, 3.362, -14.206], [-7.284, 1.957, -12.744], [-7.506, 4.778, -12.686], [-2.226, 2.005, -12.437], [-4.948, 4.658, -12.426], [-4.731, 1.848, -12.433], [-2.334, 4.92, -12.339], [-0.474, 3.136, -10.93], [-3.374, 3.228, -10.415], [-6.142, 1.577, -10.234], [-4.015, 5.708, -10.376], [-1.84, 1.201, -9.892], [-7.833, 5.469, -9.991], [-2.076, 2.853, -8.037], [-6.006, 2.797, -8.05], [-4.087, 4.304, -8.099], [-8.022, 4.149, -7.94], [-4.015, 0.0, -6.022], [-6.022, 1.422, -6.022], [0.0, 0.0, -6.022], [-2.007, 1.422, -6.022], [-6.022, 2.833, -4.015], [-2.007, 2.833, -4.015], [-4.015, 4.245, -4.015], [0.0, 4.245, -4.015], [-4.015, 0.0, -2.007], [-6.022, 1.422, -2.007], [0.0, 0.0, -2.007], [-2.007, 1.422, -2.007], [-6.022, 2.833, 0.0], [-2.007, 2.833, 0.0], [-4.015, 4.245, 0.0], [0.0, 4.245, 0.0], [-4.015, 0.0, 2.007], [-6.022, 1.422, 2.007], [0.0, 0.0, 2.007], [-2.007, 1.422, 2.007], [-6.022, 2.833, 4.015], [-2.007, 2.833, 4.015], [-4.015, 4.245, 4.015], [0.0, 4.245, 4.015], [-4.015, 0.0, 6.022], [-6.022, 1.422, 6.022], [0.0, 0.0, 6.022], [-2.007, 1.422, 6.022], [-0.04, 4.223, 7.994], [-3.94, 4.244, 8.042], [-6.032, 2.899, 7.998], [-1.986, 2.75, 8.085], [-4.034, 0.307, 9.951], [-6.207, 1.412, 9.943], [-0.16, 5.285, 10.195], [-5.101, 3.742, 10.363], [-1.878, 1.535, 10.258], [-0.917, 3.247, 11.979], [-6.335, 5.567, 12.075], [-6.408, 2.743, 12.25], [-3.543, 5.562, 12.358], [-3.819, 2.743, 12.482], [-0.88, 5.686, 12.726], [-7.462, 1.443, 14.155], [-7.467, 4.18, 14.18], [-4.882, 4.298, 14.252], [-2.184, 1.451, 14.242], [-4.887, 1.265, 14.285], [-2.191, 4.213, 14.305], [-0.833, 2.805, 16.095], [-0.875, 5.654, 16.091], [-3.58, 2.808, 16.111], [-3.586, 5.648, 16.114], [-6.198, 2.804, 16.154], [-6.23, 5.64, 16.131], [-4.848, 4.217, 17.999], [-4.869, 1.404, 17.97], [-7.609, 4.229, 17.985], [-7.61, 1.39, 17.982], [-2.199, 4.228, 17.97], [-2.202, 1.401, 17.968], [-0.889, 5.654, 19.799], [-0.912, 2.798, 19.844], [-3.526, 5.653, 19.874], [-3.535, 2.815, 19.895], [-6.162, 5.648, 19.774], [-6.183, 2.805, 19.805]]}}, {"contact_face": "(112)", "contact_strains_percent": [3.9, 0.7], "area_angstrom2": 91.0, "formula": "Al28As55Ga27Pd58V24", "electron_barrier_eV": 0.89, "hole_barrier_eV": 0.85, "interface_energy_J_per_m2": 0.54, "k_mesh": [4, 4, 1], "largest_force_eV_per_angstrom": 0.111, "relaxation_settled": true, "thickest_mixed_layer_angstrom": 2.9, "contact_atoms": 82, "contact_atoms_over_3.6_angstrom_from_the_semiconductors": 39, "structure_from_the_learned_potential": {"lattice_angstrom": [[8.029, 5.667, 0.0], [-8.029, 5.667, 0.0], [0.789, -2.108, 39.998]], "species": ["V", "V", "V", "V", "Pd", "Pd", "Pd", "Pd", "Pd", "Pd", "Pd", "Pd", "V", "V", "V", "V", "Al", "Pd", "Pd", "Pd", "As", "Pd", "Pd", "Al", "As", "Al", "Pd", "Al", "As", "Pd", "Pd", "Pd", "As", "Pd", "As", "As", "As", "Ga", "As", "Ga", "Ga", "Ga", "Al", "Al", "Al", "Al", "As", "As", "As", "As", "Ga", "As", "Ga", "As", "Ga", "As", "Ga", "As", "Al", "Al", "Al", "Al", "As", "As", "As", "As", "Ga", "As", "Ga", "As", "Ga", "As", "Ga", "As", "Al", "Al", "Al", "Al", "As", "As", "As", "As", "Ga", "As", "Ga", "As", "Ga", "As", "Ga", "As", "Al", "Al", "Al", "Al", "As", "As", "As", "As", "Ga", "As", "Ga", "As", "Ga", "As", "Ga", "As", "As", "As", "As", "As", "Al", "Al", "Al", "Al", "Ga", "Ga", "Ga", "Ga", "As", "As", "As", "As", "As", "Al", "As", "Al", "As", "As", "Al", "Al", "Pd", "Pd", "As", "As", "As", "Ga", "Pd", "Pd", "Pd", "Ga", "Pd", "Pd", "Pd", "Ga", "V", "V", "V", "V", "Pd", "Pd", "Pd", "Pd", "Pd", "Pd", "Pd", "Pd", "V", "V", "V", "V", "Pd", "Pd", "Pd", "Pd", "Pd", "Pd", "Pd", "Pd", "V", "V", "V", "V", "Pd", "Pd", "Pd", "Pd", "Pd", "Pd", "Pd", "Pd", "V", "V", "V", "V", "Pd", "Pd", "Pd", "Pd", "Pd", "Pd", "Pd", "Pd"], "cartesian_positions_angstrom": [[0.987, 7.597, -16.503], [7.03, 6.141, -16.492], [3.084, 3.268, -16.434], [-2.954, 4.734, -16.416], [1.072, 10.251, -15.833], [3.074, 5.98, -15.804], [-0.907, 3.095, -15.783], [-2.892, 7.38, -15.768], [1.278, 1.629, -15.195], [3.282, 8.67, -15.141], [-0.612, 5.859, -15.076], [5.25, 4.374, -14.977], [-0.57, 8.493, -14.708], [5.317, 7.003, -14.686], [-4.581, 5.595, -14.645], [1.322, 4.149, -14.522], [1.534, 7.042, -13.961], [7.451, 5.711, -13.871], [-4.633, 8.193, -13.738], [-2.478, 3.734, -13.71], [3.284, 5.129, -13.374], [1.583, 9.605, -13.203], [-2.518, 6.424, -13.206], [-6.401, 6.475, -12.87], [-0.354, 4.811, -12.63], [-2.411, 8.73, -12.541], [3.535, 7.654, -12.484], [-1.117, 2.076, -12.434], [-4.229, 4.621, -12.243], [-0.102, 7.584, -12.077], [5.343, 5.489, -12.109], [1.227, 2.992, -11.93], [-0.32, 10.065, -11.759], [3.86, 3.336, -10.857], [2.049, 7.188, -10.27], [-2.029, 7.188, -10.147], [-6.039, 7.103, -10.086], [0.053, 5.678, -10.118], [6.091, 7.185, -10.062], [-3.982, 5.703, -10.012], [4.005, 5.733, -9.98], [-0.022, 11.381, -9.689], [2.041, 8.422, -8.103], [-2.02, 8.464, -8.04], [2.001, 2.838, -8.035], [-2.012, 2.883, -8.008], [0.006, 4.267, -8.086], [-4.033, 4.243, -8.046], [4.02, 4.228, -8.023], [0.021, 9.802, -7.908], [-4.015, 5.667, -6.022], [2.007, 7.089, -6.022], [8.029, 5.667, -6.022], [-2.007, 7.089, -6.022], [0.0, 5.667, -6.022], [-2.007, 1.422, -6.022], [4.015, 5.667, -6.022], [2.007, 1.422, -6.022], [2.007, 8.5, -4.015], [-2.007, 8.5, -4.015], [-2.007, 2.833, -4.015], [2.007, 2.833, -4.015], [-4.015, 4.245, -4.015], [0.0, 9.911, -4.015], [0.0, 4.245, -4.015], [4.015, 4.245, -4.015], [-4.015, 5.667, -2.007], [2.007, 7.089, -2.007], [8.029, 5.667, -2.007], [-2.007, 7.089, -2.007], [0.0, 5.667, -2.007], [-2.007, 1.422, -2.007], [4.015, 5.667, -2.007], [2.007, 1.422, -2.007], [2.007, 8.5, 0.0], [-2.007, 8.5, 0.0], [-2.007, 2.833, 0.0], [2.007, 2.833, 0.0], [-4.015, 4.245, 0.0], [0.0, 9.911, 0.0], [0.0, 4.245, 0.0], [4.015, 4.245, 0.0], [-4.015, 5.667, 2.007], [2.007, 7.089, 2.007], [8.029, 5.667, 2.007], [-2.007, 7.089, 2.007], [0.0, 5.667, 2.007], [-2.007, 1.422, 2.007], [4.015, 5.667, 2.007], [2.007, 1.422, 2.007], [2.007, 8.5, 4.015], [-2.007, 8.5, 4.015], [-2.007, 2.833, 4.015], [2.007, 2.833, 4.015], [-4.015, 4.245, 4.015], [0.0, 9.911, 4.015], [0.0, 4.245, 4.015], [4.015, 4.245, 4.015], [-4.015, 5.667, 6.022], [2.007, 7.089, 6.022], [8.029, 5.667, 6.022], [-2.007, 7.089, 6.022], [0.0, 5.667, 6.022], [-2.007, 1.422, 6.022], [4.015, 5.667, 6.022], [2.007, 1.422, 6.022], [0.0, 9.882, 8.008], [-4.021, 4.254, 8.024], [4.014, 4.21, 8.02], [-0.004, 4.251, 8.048], [-2.012, 2.854, 8.002], [2.017, 8.492, 8.021], [1.989, 2.829, 8.046], [-2.007, 8.468, 8.066], [-0.002, 11.322, 9.972], [-3.993, 5.7, 10.004], [3.997, 5.65, 9.989], [-0.023, 5.688, 10.046], [6.028, 7.056, 9.979], [2.012, 7.072, 10.025], [-6.04, 7.083, 10.084], [-2.01, 7.123, 10.133], [-4.003, 4.155, 11.937], [-1.925, 2.84, 11.916], [-0.079, 9.895, 11.955], [1.921, 8.535, 11.988], [4.117, 4.284, 12.096], [-0.122, 4.46, 12.194], [1.983, 2.631, 12.22], [-1.955, 8.3, 12.364], [2.065, 4.573, 13.764], [-4.08, 7.969, 13.82], [-3.507, 5.557, 13.911], [1.349, 6.95, 13.832], [-1.746, 1.569, 14.029], [0.286, 10.876, 14.153], [-1.119, 6.342, 13.978], [0.646, 2.192, 14.33], [2.297, 9.106, 14.58], [4.422, 4.866, 14.617], [-1.6, 8.897, 15.102], [-5.577, 6.076, 15.228], [4.258, 7.392, 15.332], [0.187, 4.532, 15.4], [6.466, 5.851, 15.995], [-3.615, 4.396, 16.082], [0.474, 7.46, 16.041], [2.443, 2.988, 16.118], [-1.463, 2.862, 16.368], [2.429, 5.612, 16.381], [-3.422, 7.146, 16.475], [0.542, 9.971, 16.513], [-1.296, 5.585, 17.069], [0.721, 1.326, 17.144], [4.696, 4.152, 17.143], [2.704, 8.37, 17.248], [-5.206, 5.367, 17.789], [-1.287, 8.247, 17.83], [4.817, 6.79, 17.825], [0.764, 3.937, 17.919], [2.898, 2.351, 18.464], [6.87, 5.197, 18.449], [0.837, 6.61, 18.401], [-3.087, 3.762, 18.448], [-0.948, 2.22, 19.1], [3.051, 5.097, 19.072], [-2.94, 6.468, 19.096], [1.035, 9.33, 19.127], [3.138, 7.738, 19.724], [-0.866, 4.904, 19.694], [-6.887, 6.296, 19.667], [-2.877, 9.141, 19.704], [1.206, 3.324, 20.375], [5.195, 6.178, 20.335], [-0.819, 7.605, 20.33], [-4.812, 4.743, 20.317], [-2.587, 3.209, 21.049], [1.383, 6.071, 21.008], [-4.607, 7.45, 21.058], [-0.629, 10.317, 21.028], [1.447, 8.755, 21.66], [-2.541, 5.912, 21.68], [-0.544, 1.659, 21.683], [3.446, 4.485, 21.618], [-0.451, 4.323, 22.286], [3.545, 7.173, 22.249], [-2.484, 8.586, 22.288], [-6.489, 5.739, 22.207], [-4.255, 4.207, 22.922], [-0.323, 7.068, 22.934], [1.747, 2.739, 22.978], [5.726, 5.626, 22.931]]}, "structure_relaxed_in_r2scan": {"lattice_angstrom": [[8.029, 5.667, 0.0], [-8.029, 5.667, 0.0], [0.793, -2.16, 39.957]], "species": ["V", "V", "V", "V", "Pd", "Pd", "Pd", "Pd", "Pd", "Pd", "Pd", "Pd", "V", "V", "V", "V", "Al", "Pd", "Pd", "Pd", "As", "Pd", "Pd", "Al", "As", "Al", "Pd", "Al", "As", "Pd", "Pd", "Pd", "As", "Pd", "As", "As", "As", "Ga", "As", "Ga", "Ga", "Ga", "Al", "Al", "Al", "Al", "As", "As", "As", "As", "Ga", "As", "Ga", "As", "Ga", "As", "Ga", "As", "Al", "Al", "Al", "Al", "As", "As", "As", "As", "Ga", "As", "Ga", "As", "Ga", "As", "Ga", "As", "Al", "Al", "Al", "Al", "As", "As", "As", "As", "Ga", "As", "Ga", "As", "Ga", "As", "Ga", "As", "Al", "Al", "Al", "Al", "As", "As", "As", "As", "Ga", "As", "Ga", "As", "Ga", "As", "Ga", "As", "As", "As", "As", "As", "Al", "Al", "Al", "Al", "Ga", "Ga", "Ga", "Ga", "As", "As", "As", "As", "As", "Al", "As", "Al", "As", "As", "Al", "Al", "Pd", "Pd", "As", "As", "As", "Ga", "Pd", "Pd", "Pd", "Ga", "Pd", "Pd", "Pd", "Ga", "V", "V", "V", "V", "Pd", "Pd", "Pd", "Pd", "Pd", "Pd", "Pd", "Pd", "V", "V", "V", "V", "Pd", "Pd", "Pd", "Pd", "Pd", "Pd", "Pd", "Pd", "V", "V", "V", "V", "Pd", "Pd", "Pd", "Pd", "Pd", "Pd", "Pd", "Pd", "V", "V", "V", "V", "Pd", "Pd", "Pd", "Pd", "Pd", "Pd", "Pd", "Pd"], "cartesian_positions_angstrom": [[0.98, 7.611, -16.464], [7.02, 6.154, -16.474], [3.094, 3.269, -16.418], [-2.971, 4.719, -16.396], [1.087, 10.258, -15.843], [3.096, 5.957, -15.768], [-0.904, 3.116, -15.766], [-2.848, 7.367, -15.731], [1.277, 1.624, -15.189], [3.284, 8.645, -15.151], [-0.574, 5.866, -15.007], [5.247, 4.376, -14.952], [-0.534, 8.491, -14.698], [5.329, 6.998, -14.695], [-4.574, 5.555, -14.642], [1.323, 4.109, -14.541], [1.608, 7.024, -13.958], [7.484, 5.725, -13.895], [-4.604, 8.141, -13.776], [-2.506, 3.74, -13.721], [3.236, 5.014, -13.224], [1.588, 9.623, -13.241], [-2.491, 6.422, -13.098], [-6.376, 6.478, -12.894], [-0.392, 4.729, -12.636], [-2.395, 8.756, -12.569], [3.528, 7.692, -12.493], [-1.128, 2.076, -12.44], [-4.224, 4.642, -12.24], [-0.016, 7.562, -12.1], [5.375, 5.585, -12.164], [1.206, 2.952, -11.901], [-0.348, 10.072, -11.773], [3.743, 3.543, -11.062], [2.044, 7.183, -10.259], [-2.075, 7.174, -10.183], [-6.024, 7.119, -10.045], [0.005, 5.695, -10.133], [6.122, 7.185, -10.051], [-4.006, 5.683, -9.994], [4.028, 5.764, -9.971], [0.01, 11.381, -9.699], [2.021, 8.422, -8.106], [-2.027, 8.461, -8.067], [1.995, 2.858, -8.023], [-2.008, 2.879, -8.013], [0.002, 4.282, -8.077], [-4.04, 4.227, -8.025], [4.022, 4.234, -8.022], [0.01, 9.803, -7.907], [-4.015, 5.667, -6.022], [2.007, 7.089, -6.022], [8.029, 5.667, -6.022], [-2.007, 7.089, -6.022], [0.0, 5.667, -6.022], [-2.007, 1.422, -6.022], [4.015, 5.667, -6.022], [2.007, 1.422, -6.022], [2.007, 8.5, -4.015], [-2.007, 8.5, -4.015], [-2.007, 2.833, -4.015], [2.007, 2.833, -4.015], [-4.015, 4.245, -4.015], [0.0, 9.911, -4.015], [0.0, 4.245, -4.015], [4.015, 4.245, -4.015], [-4.015, 5.667, -2.007], [2.007, 7.089, -2.007], [8.029, 5.667, -2.007], [-2.007, 7.089, -2.007], [0.0, 5.667, -2.007], [-2.007, 1.422, -2.007], [4.015, 5.667, -2.007], [2.007, 1.422, -2.007], [2.007, 8.5, 0.0], [-2.007, 8.5, 0.0], [-2.007, 2.833, 0.0], [2.007, 2.833, 0.0], [-4.015, 4.245, 0.0], [0.0, 9.911, 0.0], [0.0, 4.245, 0.0], [4.015, 4.245, 0.0], [-4.015, 5.667, 2.007], [2.007, 7.089, 2.007], [8.029, 5.667, 2.007], [-2.007, 7.089, 2.007], [0.0, 5.667, 2.007], [-2.007, 1.422, 2.007], [4.015, 5.667, 2.007], [2.007, 1.422, 2.007], [2.007, 8.5, 4.015], [-2.007, 8.5, 4.015], [-2.007, 2.833, 4.015], [2.007, 2.833, 4.015], [-4.015, 4.245, 4.015], [0.0, 9.911, 4.015], [0.0, 4.245, 4.015], [4.015, 4.245, 4.015], [-4.015, 5.667, 6.022], [2.007, 7.089, 6.022], [8.029, 5.667, 6.022], [-2.007, 7.089, 6.022], [0.0, 5.667, 6.022], [-2.007, 1.422, 6.022], [4.015, 5.667, 6.022], [2.007, 1.422, 6.022], [-0.006, 9.89, 8.005], [-4.021, 4.257, 8.02], [4.014, 4.225, 8.021], [0.002, 4.254, 8.04], [-2.008, 2.853, 8.014], [2.012, 8.498, 8.026], [1.996, 2.827, 8.054], [-2.011, 8.47, 8.075], [-0.014, 11.324, 9.984], [-3.996, 5.707, 10.003], [4.0, 5.661, 10.004], [-0.019, 5.669, 10.06], [6.023, 7.068, 9.991], [2.007, 7.073, 10.027], [-6.047, 7.078, 10.081], [-2.005, 7.123, 10.143], [-4.016, 4.139, 11.921], [-1.924, 2.846, 11.948], [-0.083, 9.891, 11.95], [1.904, 8.51, 12.008], [4.104, 4.234, 12.042], [-0.113, 4.443, 12.2], [1.995, 2.671, 12.192], [-1.948, 8.296, 12.388], [2.095, 4.608, 13.756], [-4.09, 7.978, 13.842], [-3.603, 5.553, 13.89], [1.312, 6.967, 13.881], [-1.771, 1.538, 14.03], [0.279, 10.863, 14.156], [-1.208, 6.358, 14.021], [0.628, 2.211, 14.291], [2.342, 9.13, 14.55], [4.434, 4.851, 14.619], [-1.586, 8.948, 15.113], [-5.615, 6.109, 15.264], [4.265, 7.34, 15.344], [0.18, 4.578, 15.385], [6.506, 5.906, 16.033], [-3.596, 4.486, 16.111], [0.47, 7.494, 16.054], [2.417, 3.029, 16.098], [-1.437, 2.869, 16.357], [2.397, 5.641, 16.385], [-3.409, 7.185, 16.466], [0.574, 9.98, 16.503], [-1.304, 5.586, 17.083], [0.72, 1.32, 17.164], [4.691, 4.196, 17.112], [2.718, 8.388, 17.225], [-5.168, 5.388, 17.773], [-1.302, 8.257, 17.809], [4.82, 6.828, 17.844], [0.774, 3.922, 17.897], [2.912, 2.37, 18.443], [6.88, 5.195, 18.431], [0.84, 6.611, 18.404], [-3.076, 3.765, 18.443], [-0.953, 2.228, 19.08], [3.032, 5.097, 19.065], [-2.955, 6.472, 19.088], [1.039, 9.326, 19.11], [3.134, 7.755, 19.72], [-0.862, 4.918, 19.72], [-6.897, 6.325, 19.701], [-2.882, 9.15, 19.692], [1.222, 3.328, 20.354], [5.206, 6.167, 20.305], [-0.812, 7.596, 20.306], [-4.796, 4.741, 20.306], [-2.58, 3.197, 21.048], [1.382, 6.062, 21.008], [-4.61, 7.442, 21.053], [-0.622, 10.298, 21.008], [1.454, 8.734, 21.629], [-2.528, 5.884, 21.653], [-0.52, 1.617, 21.642], [3.466, 4.462, 21.615], [-0.415, 4.288, 22.292], [3.569, 7.156, 22.227], [-2.461, 8.556, 22.268], [-6.469, 5.719, 22.199], [-4.234, 4.18, 22.919], [-0.33, 7.032, 22.931], [1.744, 2.712, 22.962], [5.738, 5.594, 22.897]]}}], "notes_on_the_results": {"notes": ["in all of its cells the two crystals have mixed, so the interface isn't abrupt: the barrier there is that of the mixed layer found, and not of the contact's own crystal and face, and the interface energy includes the heat of that reaction, as far as this thin cell and short search let it go", "the search could add or remove atoms at the chemical potentials given, as if from a reservoir, and the interface energy includes what that gained; had the two crystals been their only source, with pure elements left over or the alloy's proportions shifted, the same cells would give 0.88 J/m², or less if those elements reacted in turn"]}, "run_times": ["structure search with the learned potential PET-MAD, 8 runs (89 to 211 atoms): 342 to 1,120 s each on 16 vCPUs (AMD EPYC, Intel Xeon).", "r²SCAN relaxation in our DFT code, 2 runs (200 to 210 atoms): 182 to 389 s each on 60 vCPUs (AMD EPYC, Intel Xeon).", "r²SCAN single point in our DFT code (210 atoms): 362 s on 60 vCPUs (AMD EPYC).", "r²SCAN single point in our DFT code, 2 runs (192 to 200 atoms): 205 to 366 s each on 60 vCPUs (AMD EPYC, Intel Xeon).", "r²SCAN relaxation in our DFT code, 2 runs (89 to 192 atoms): 111 to 346 s each on 16 vCPUs (AMD EPYC).", "r²SCAN single point in our DFT code (89 atoms): 150 s on 16 vCPUs (AMD EPYC)."]}